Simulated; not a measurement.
{"material": "amorphous Tm₂O₃ on InP", "family": "amorphous insulators on silicon, germanium and other cubic channels", "design": {"channel": "InP", "host": "Tm", "guest": null, "share": 0.4, "nitrogen": 0}, "what": "one periodic stack of amorphous Tm₂O₃ and InP(001), with two interfaces", "formula": "In48Tm54O93P40", "method": "A stack is periodic, with two abrupt interfaces on InP(001), and has no native oxide, interlayer, hydrogen or fixed charge. Both of the channel's faces end in In. The insulator has just enough extra anions to take the electrons of the faces' cut bonds. The insulator was melted and quenched between the faces by the learned potential PET-MAD, with every mass set to 25 u, under restraints that keep the channel whole, its back bonds free of anions, the anions apart and the film unpolarised. Then r²SCAN relaxed it for up to about eight steps at one k-point, with the channel's inner planes held, and lined up the two sides by the potentials at their atoms. The insulator's edges are medians over 6 cells of the glass alone, which PET-MAD quenched and r²SCAN relaxed. They are from PBE0 with 1/ε∞ of exact exchange, in one snapshot of PET-MAD's zero-point and 300 K vibrations. The channel's edges are HSE06's at r²SCAN's lattice, with the valence edge raised as spin–orbit coupling raises r²SCAN's. The code is our DFT code, but for the channel's lattice and spin–orbit shift and the glass's ε∞, which are VASP's.", "check_against_measurements": {"summary": "This method failed its check, against internal photoemission from one group on 12 channels and photoemission from seven groups on silicon. Between channels, a change in the insulator's conduction edge over the channel's valence edge was 0.68 eV off (root mean square), where 0.5 was allowed and predicting no change gives 0.70. A change of insulator was 0.69 eV off for electrons, against 0.64, and 0.87 for holes, against 0.92. Without silica, both were about twice as far off as predicting no change. Against internal photoemission, the conduction edges of insulators other than silica lay 0.5 eV too low on silicon, on average, and 0.5 eV too high on germanium. Barriers for holes were 0.7 eV too high on average, and Al₂O₃'s and HfO₂'s on silicon 0.9 to 2.3 eV too high. Nine of the alloy channels weren't compared, SiGe among them. The channel's gap, which the barrier for electrons subtracts, is unchecked, as are the density, the permittivity and the bonds.", "properties": {}}, "known_limit": "Where our DFT code holds a lanthanide's 4f shell in the core, it uses pslibrary's PAW files with an added f projector. That projector was set by agreement with VASP, so a repeat in VASP isn't wholly independent.", "caveats": ["The potential feels no long-range field, and it sets where the ions near the interface end up, and so the interface's dipole. Melting eight pairs again in r²SCAN moved their mean barriers by up to 0.7 eV, and the standard errors leave that out.", "A stack has a gap if r²SCAN gives it over 0.3 eV at its one k-point. The others are averaged in, and the mean is unsound if they are the majority.", "The learned potential treated Tm as Lu. DFT has Tm with its 4f shell in the core, so the edges leave out any 4f levels.", "By our own rule, a cell is partly crystallised if its cations' strongest Bragg peak is over half a perfect crystal's. Glassy ones have 0.15 to 0.4 of it, and some lie between.", "The hybrid's gaps of these glasses can miss those of real films by about 2 eV either way. Silica's is 9.9 eV against a measured 8.9 (Afanas'ev and Stesmans, 2000)."], "this_stack": {"electron_barrier_ev": 2.81, "hole_barrier_ev": 1.518, "r2scan_gap_at_one_k_point_ev": 1.855}, "mean_of_all_stacks": {"electron_barrier_ev": 2.398, "hole_barrier_ev": 1.93, "percent_with_a_gap": 100.0}, "partly_crystallised": false, "strongest_bragg_peak_of_the_cations": 0.281, "mean_atom_of_the_channel_faces": {"bonds_to_insulator_anions": 2.375, "bonds_to_insulator_cations": 0.062, "bonds_along_the_face": 0.0, "share_with_under_four_bonds": 0.062}, "largest_force_left_ev_angstrom": 0.229, "quench_ps": 13.8, "structure_from_learned_potential": {"lattice_angstrom": [[11.81, 0.0, 0.0], [0.0, 11.81, 0.0], [0.0, 0.0, 31.01]], "sites_fractional": [["In", 0.9949, 0.9978, 0.478], ["In", 0.2457, 0.2298, 0.4651], ["In", 0.9861, 0.4723, 0.4808], ["In", 0.2704, 0.7699, 0.4749], ["In", 0.509, 0.9743, 0.4729], ["In", 0.7286, 0.2174, 0.492], ["In", 0.4711, 0.4663, 0.4764], ["In", 0.7738, 0.7262, 0.4695], ["P", 0.1198, 0.371, 0.4277], ["P", 0.3844, 0.1102, 0.4249], ["P", 0.1222, 0.8735, 0.429], ["P", 0.3714, 0.6193, 0.4317], ["P", 0.6237, 0.3608, 0.4348], ["P", 0.8653, 0.125, 0.4323], ["P", 0.6348, 0.8547, 0.4273], ["P", 0.8874, 0.601, 0.4233], ["In", 0.9926, 0.2446, 0.381], ["In", 0.2466, 0.9966, 0.3796], ["In", 0.9995, 0.7474, 0.3801], ["In", 0.2449, 0.4988, 0.3807], ["In", 0.5006, 0.2492, 0.3809], ["In", 0.7495, 0.9981, 0.3813], ["In", 0.4966, 0.7434, 0.3803], ["In", 0.7412, 0.4893, 0.3815], ["P", 0.125, 0.125, 0.3332], ["P", 0.375, 0.375, 0.3332], ["P", 0.125, 0.625, 0.3332], ["P", 0.375, 0.875, 0.3332], ["P", 0.625, 0.125, 0.3332], ["P", 0.875, 0.375, 0.3332], ["P", 0.625, 0.625, 0.3332], ["P", 0.875, 0.875, 0.3332], ["In", 0.0, 0.0, 0.2856], ["In", 0.25, 0.25, 0.2856], ["In", 0.0, 0.5, 0.2856], ["In", 0.25, 0.75, 0.2856], ["In", 0.5, 0.0, 0.2856], ["In", 0.75, 0.25, 0.2856], ["In", 0.5, 0.5, 0.2856], ["In", 0.75, 0.75, 0.2856], ["P", 0.125, 0.375, 0.238], ["P", 0.375, 0.125, 0.238], ["P", 0.125, 0.875, 0.238], ["P", 0.375, 0.625, 0.238], ["P", 0.625, 0.375, 0.238], ["P", 0.875, 0.125, 0.238], ["P", 0.625, 0.875, 0.238], ["P", 0.875, 0.625, 0.238], ["In", 0.0, 0.25, 0.1904], ["In", 0.25, 0.0, 0.1904], ["In", 0.0, 0.75, 0.1904], ["In", 0.25, 0.5, 0.1904], ["In", 0.5, 0.25, 0.1904], ["In", 0.75, 0.0, 0.1904], ["In", 0.5, 0.75, 0.1904], ["In", 0.75, 0.5, 0.1904], ["P", 0.125, 0.125, 0.1428], ["P", 0.375, 0.375, 0.1428], ["P", 0.125, 0.625, 0.1428], ["P", 0.375, 0.875, 0.1428], ["P", 0.625, 0.125, 0.1428], ["P", 0.875, 0.375, 0.1428], ["P", 0.625, 0.625, 0.1428], ["P", 0.875, 0.875, 0.1428], ["In", 0.9951, 0.0083, 0.0946], ["In", 0.2523, 0.249, 0.091], ["In", 0.0059, 0.4942, 0.096], ["In", 0.2527, 0.7487, 0.0966], ["In", 0.4937, 0.0056, 0.0936], ["In", 0.7488, 0.2548, 0.0945], ["In", 0.5001, 0.5024, 0.0925], ["In", 0.7429, 0.7575, 0.0954], ["P", 0.1333, 0.3865, 0.0433], ["P", 0.3709, 0.1197, 0.0409], ["P", 0.1352, 0.8849, 0.0537], ["P", 0.3821, 0.6406, 0.0442], ["P", 0.6302, 0.3822, 0.0449], ["P", 0.8856, 0.1463, 0.0465], ["P", 0.6232, 0.8847, 0.0452], ["P", 0.8755, 0.626, 0.0556], ["In", 0.9962, 0.2857, 0.9895], ["In", 0.2673, 0.954, 0.993], ["In", 0.0031, 0.7571, 0.0148], ["In", 0.237, 0.5462, 0.9973], ["In", 0.5118, 0.2453, 0.9972], ["In", 0.7381, 0.0361, 0.0049], ["In", 0.4612, 0.8072, 0.9957], ["In", 0.7752, 0.5002, 0.0017], ["O", 0.4963, 0.2508, 0.7898], ["O", 0.5302, 0.0211, 0.743], ["O", 0.8829, 0.0218, 0.8722], ["Tm", 0.484, 0.2074, 0.5488], ["O", 0.4881, 0.5024, 0.7884], ["Tm", 0.6013, 0.6937, 0.5608], ["O", 0.7451, 0.9008, 0.7033], ["Tm", 0.2488, 0.6668, 0.7406], ["O", 0.8965, 0.0725, 0.6451], ["O", 0.0848, 0.5152, 0.6586], ["Tm", 0.3927, 0.1699, 0.7429], ["O", 0.0533, 0.9577, 0.5463], ["Tm", 0.4951, 0.9313, 0.5976], ["O", 0.1346, 0.0634, 0.6424], ["O", 0.7106, 0.7641, 0.8808], ["O", 0.8537, 0.5084, 0.6016], ["O", 0.125, 0.9178, 0.8532], ["Tm", 0.3101, 0.1348, 0.6355], ["O", 0.1449, 0.9541, 0.9436], ["O", 0.3243, 0.036, 0.699], ["O", 0.2563, 0.5191, 0.9317], ["O", 0.3063, 0.7816, 0.8919], ["O", 0.9332, 0.8106, 0.9083], ["O", 0.5537, 0.7703, 0.9408], ["Tm", 0.0477, 0.5731, 0.8171], ["Tm", 0.6257, 0.0281, 0.6824], ["Tm", 0.0441, 0.5143, 0.9263], ["Tm", 0.7629, 0.2753, 0.7213], ["Tm", 0.8386, 0.1313, 0.8144], ["Tm", 0.3922, 0.9089, 0.7603], ["O", 0.4891, 0.1144, 0.6111], ["Tm", 0.6788, 0.9368, 0.7735], ["Tm", 0.5066, 0.7106, 0.6719], ["Tm", 0.2513, 0.3415, 0.5624], ["O", 0.0779, 0.0299, 0.7404], ["Tm", 0.5495, 0.304, 0.6427], ["O", 0.8579, 0.3576, 0.5086], ["Tm", 0.5116, 0.0991, 0.8318], ["Tm", 0.7149, 0.1395, 0.9043], ["Tm", 0.4754, 0.836, 0.8816], ["O", 0.4389, 0.7126, 0.5975], ["O", 0.0589, 0.6366, 0.7373], ["O", 0.202, 0.1963, 0.8818], ["O", 0.8736, 0.8456, 0.587], ["O", 0.2195, 0.7542, 0.671], ["Tm", 0.2831, 0.3368, 0.9147], ["Tm", 0.0649, 0.9012, 0.7918], ["O", 0.9585, 0.1655, 0.9427], ["O", 0.2353, 0.5999, 0.8057], ["O", 0.0928, 0.4106, 0.7839], ["Tm", 0.5502, 0.6788, 0.7906], ["Tm", 0.7775, 0.1621, 0.6035], ["O", 0.6826, 0.1931, 0.6599], ["Tm", 0.8201, 0.4106, 0.8343], ["Tm", 0.2565, 0.7385, 0.6004], ["Tm", 0.4405, 0.5178, 0.595], ["O", 0.9104, 0.4325, 0.969], ["O", 0.0674, 0.7027, 0.6017], ["O", 0.4847, 0.6556, 0.8586], ["O", 0.6207, 0.4628, 0.6118], ["Tm", 0.0894, 0.2163, 0.7614], ["O", 0.8567, 0.4134, 0.6923], ["Tm", 0.4914, 0.4779, 0.7224], ["Tm", 0.2336, 0.9906, 0.54], ["O", 0.2975, 0.4892, 0.7284], ["Tm", 0.0308, 0.5149, 0.5887], ["O", 0.8287, 0.2506, 0.871], ["O", 0.3971, 0.2719, 0.6814], ["O", 0.665, 0.2761, 0.5581], ["O", 0.012, 0.176, 0.8193], ["Tm", 0.5269, 0.3742, 0.8384], ["Tm", 0.1257, 0.7957, 0.9056], ["Tm", 0.0084, 0.4578, 0.723], ["O", 0.2593, 0.2497, 0.7707], ["O", 0.6596, 0.6979, 0.6267], ["O", 0.8749, 0.8577, 0.4976], ["O", 0.4278, 0.0093, 0.8843], ["O", 0.1191, 0.3226, 0.7012], ["O", 0.4209, 0.5418, 0.662], ["Tm", 0.8991, 0.0203, 0.7157], ["O", 0.9351, 0.2603, 0.5985], ["Tm", 0.9804, 0.2367, 0.5347], ["Tm", 0.7623, 0.7977, 0.9477], ["O", 0.7755, 0.294, 0.7878], ["O", 0.214, 0.8456, 0.7561], ["Tm", 0.7852, 0.8107, 0.6471], ["O", 0.9809, 0.443, 0.8663], ["Tm", 0.247, 0.42, 0.6662], ["O", 0.7179, 0.7598, 0.7878], ["O", 0.6157, 0.6145, 0.7145], ["O", 0.1139, 0.6306, 0.8778], ["Tm", 0.8446, 0.8516, 0.849], ["Tm", 0.0183, 0.2491, 0.8837], ["Tm", 0.2747, 0.417, 0.7912], ["O", 0.7426, 0.0949, 0.7396], ["O", 0.7543, 0.981, 0.9403], ["O", 0.4227, 0.3386, 0.592], ["O", 0.5947, 0.0951, 0.5095], ["O", 0.669, 0.4796, 0.8592], ["O", 0.9663, 0.749, 0.8085], ["O", 0.1071, 0.3487, 0.9363], ["O", 0.3605, 0.9129, 0.499], ["O", 0.1952, 0.2802, 0.6226], ["O", 0.5712, 0.2228, 0.8749], ["Tm", 0.0415, 0.6924, 0.6705], ["Tm", 0.9527, 0.987, 0.9354], ["O", 0.3511, 0.4176, 0.857], ["O", 0.0997, 0.6588, 0.9712], ["Tm", 0.0059, 0.7687, 0.5415], ["O", 0.5193, 0.8881, 0.6613], ["O", 0.5936, 0.8618, 0.5411], ["O", 0.3062, 0.9253, 0.5986], ["O", 0.3679, 0.3315, 0.5032], ["Tm", 0.8569, 0.687, 0.7561], ["O", 0.3074, 0.15, 0.5577], ["O", 0.6515, 0.1661, 0.9705], ["O", 0.8579, 0.6721, 0.6838], ["O", 0.8909, 0.8753, 0.9902], ["O", 0.8791, 0.9516, 0.7836], ["O", 0.5106, 0.8582, 0.8092], ["O", 0.6803, 0.033, 0.833], ["O", 0.4256, 0.7291, 0.7388], ["O", 0.7384, 0.6313, 0.5243], ["O", 0.9956, 0.8734, 0.6749], ["O", 0.1959, 0.7771, 0.5349], ["Tm", 0.031, 0.2197, 0.6551], ["O", 0.1179, 0.1356, 0.4997], ["O", 0.8835, 0.529, 0.7828], ["O", 0.3426, 0.0452, 0.802], ["O", 0.41, 0.3292, 0.9579], ["O", 0.8382, 0.1055, 0.5376], ["O", 0.0856, 0.3818, 0.5392], ["Tm", 0.1781, 0.9363, 0.6948], ["Tm", 0.2569, 0.0365, 0.8653], ["Tm", 0.3048, 0.6066, 0.8713], ["Tm", 0.7403, 0.5263, 0.6625], ["Tm", 0.7578, 0.941, 0.5456], ["O", 0.2554, 0.5136, 0.5914], ["O", 0.0008, 0.597, 0.5257], ["O", 0.6244, 0.3847, 0.6971], ["O", 0.7344, 0.6165, 0.9553], ["Tm", 0.0031, 0.9615, 0.6142], ["O", 0.9377, 0.2004, 0.7173], ["Tm", 0.6281, 0.6165, 0.9], ["O", 0.6923, 0.9858, 0.6093], ["O", 0.5255, 0.5399, 0.5333], ["Tm", 0.7363, 0.4574, 0.5557]]}, "structure_after_r2scan": {"lattice_angstrom": [[11.81, 0.0, 0.0], [0.0, 11.81, 0.0], [0.0, 0.0, 31.01]], "sites_fractional": [["In", 0.9858, 0.996, 0.4763], ["In", 0.2442, 0.2277, 0.4636], ["In", 0.9843, 0.4704, 0.4817], ["In", 0.2669, 0.7677, 0.4766], ["In", 0.5103, 0.9623, 0.477], ["In", 0.7212, 0.2194, 0.492], ["In", 0.4596, 0.4723, 0.4766], ["In", 0.7662, 0.7194, 0.4698], ["P", 0.1181, 0.3703, 0.4274], ["P", 0.3857, 0.1044, 0.4266], ["P", 0.1189, 0.8726, 0.4294], ["P", 0.3636, 0.6213, 0.4294], ["P", 0.6164, 0.3636, 0.4366], ["P", 0.859, 0.126, 0.4318], ["P", 0.6324, 0.8514, 0.4269], ["P", 0.8861, 0.5989, 0.4236], ["In", 0.9907, 0.2431, 0.3815], ["In", 0.2458, 0.9954, 0.3806], ["In", 0.9977, 0.7457, 0.3807], ["In", 0.2417, 0.4963, 0.38], ["In", 0.4978, 0.2468, 0.3823], ["In", 0.7472, 0.9958, 0.3815], ["In", 0.4935, 0.7421, 0.3801], ["In", 0.7392, 0.4875, 0.3824], ["P", 0.125, 0.125, 0.3332], ["P", 0.375, 0.375, 0.3332], ["P", 0.125, 0.625, 0.3332], ["P", 0.375, 0.875, 0.3332], ["P", 0.625, 0.125, 0.3332], ["P", 0.875, 0.375, 0.3332], ["P", 0.625, 0.625, 0.3332], ["P", 0.875, 0.875, 0.3332], ["In", 0.0, 0.0, 0.2856], ["In", 0.25, 0.25, 0.2856], ["In", 0.0, 0.5, 0.2856], ["In", 0.25, 0.75, 0.2856], ["In", 0.5, 0.0, 0.2856], ["In", 0.75, 0.25, 0.2856], ["In", 0.5, 0.5, 0.2856], ["In", 0.75, 0.75, 0.2856], ["P", 0.125, 0.375, 0.238], ["P", 0.375, 0.125, 0.238], ["P", 0.125, 0.875, 0.238], ["P", 0.375, 0.625, 0.238], ["P", 0.625, 0.375, 0.238], ["P", 0.875, 0.125, 0.238], ["P", 0.625, 0.875, 0.238], ["P", 0.875, 0.625, 0.238], ["In", 0.0, 0.25, 0.1904], ["In", 0.25, 0.0, 0.1904], ["In", 0.0, 0.75, 0.1904], ["In", 0.25, 0.5, 0.1904], ["In", 0.5, 0.25, 0.1904], ["In", 0.75, 0.0, 0.1904], ["In", 0.5, 0.75, 0.1904], ["In", 0.75, 0.5, 0.1904], ["P", 0.125, 0.125, 0.1428], ["P", 0.375, 0.375, 0.1428], ["P", 0.125, 0.625, 0.1428], ["P", 0.375, 0.875, 0.1428], ["P", 0.625, 0.125, 0.1428], ["P", 0.875, 0.375, 0.1428], ["P", 0.625, 0.625, 0.1428], ["P", 0.875, 0.875, 0.1428], ["In", 0.9912, 0.0109, 0.0953], ["In", 0.2479, 0.2499, 0.0926], ["In", 0.0059, 0.4959, 0.0949], ["In", 0.2576, 0.7439, 0.0964], ["In", 0.4956, 0.0001, 0.0935], ["In", 0.749, 0.2544, 0.0948], ["In", 0.5034, 0.4982, 0.0951], ["In", 0.7451, 0.7566, 0.0964], ["P", 0.1312, 0.3806, 0.0431], ["P", 0.3733, 0.1227, 0.0413], ["P", 0.1359, 0.8846, 0.0562], ["P", 0.3845, 0.6241, 0.0451], ["P", 0.6295, 0.3826, 0.0452], ["P", 0.8864, 0.1509, 0.0463], ["P", 0.6318, 0.8856, 0.0449], ["P", 0.879, 0.6332, 0.0545], ["In", 0.9883, 0.2937, 0.9867], ["In", 0.2302, 0.0014, 0.9991], ["In", 0.0022, 0.7701, 0.0133], ["In", 0.2823, 0.4851, 0.9959], ["In", 0.5089, 0.2525, 0.9966], ["In", 0.7445, 0.0446, 0.0022], ["In", 0.5276, 0.7359, 0.0009], ["In", 0.7679, 0.5113, 0.0033], ["O", 0.4741, 0.2641, 0.7884], ["O", 0.507, 0.036, 0.744], ["O", 0.8498, 0.0308, 0.8694], ["Tm", 0.4748, 0.2106, 0.5467], ["O", 0.4701, 0.5107, 0.7859], ["Tm", 0.5901, 0.6886, 0.5621], ["O", 0.7217, 0.9164, 0.7038], ["Tm", 0.231, 0.677, 0.7409], ["O", 0.8821, 0.0772, 0.6449], ["O", 0.0732, 0.5238, 0.659], ["Tm", 0.3793, 0.1848, 0.7382], ["O", 0.0389, 0.9645, 0.5446], ["Tm", 0.4866, 0.9336, 0.5964], ["O", 0.1179, 0.0659, 0.6419], ["O", 0.6867, 0.7793, 0.8878], ["O", 0.8502, 0.5162, 0.6035], ["O", 0.0789, 0.9452, 0.8629], ["Tm", 0.2937, 0.126, 0.6316], ["O", 0.154, 0.9701, 0.9426], ["O", 0.3042, 0.0482, 0.6979], ["O", 0.2479, 0.5242, 0.9322], ["O", 0.283, 0.8048, 0.8809], ["O", 0.9148, 0.8153, 0.9052], ["O", 0.4841, 0.7473, 0.9384], ["Tm", 0.0357, 0.5809, 0.8172], ["Tm", 0.6016, 0.0415, 0.6827], ["Tm", 0.0472, 0.5249, 0.9283], ["Tm", 0.7468, 0.2915, 0.7206], ["Tm", 0.8147, 0.1458, 0.8114], ["Tm", 0.3699, 0.9207, 0.7626], ["O", 0.4765, 0.12, 0.6099], ["Tm", 0.6568, 0.949, 0.7738], ["Tm", 0.4891, 0.7206, 0.6728], ["Tm", 0.2408, 0.3396, 0.5605], ["O", 0.0556, 0.0405, 0.7414], ["Tm", 0.5421, 0.3181, 0.6373], ["O", 0.8517, 0.3545, 0.5072], ["Tm", 0.484, 0.1137, 0.8324], ["Tm", 0.6973, 0.141, 0.9005], ["Tm", 0.4594, 0.847, 0.8791], ["O", 0.4236, 0.7277, 0.5993], ["O", 0.0418, 0.6445, 0.7374], ["O", 0.1913, 0.1999, 0.8819], ["O", 0.8595, 0.849, 0.5858], ["O", 0.2006, 0.7688, 0.6721], ["Tm", 0.2764, 0.3368, 0.9119], ["Tm", 0.0448, 0.9227, 0.7965], ["O", 0.9495, 0.173, 0.9405], ["O", 0.2231, 0.6049, 0.8052], ["O", 0.0799, 0.4164, 0.7845], ["Tm", 0.5351, 0.686, 0.7864], ["Tm", 0.763, 0.1633, 0.6032], ["O", 0.6689, 0.2021, 0.6594], ["Tm", 0.805, 0.4241, 0.8362], ["Tm", 0.2433, 0.7619, 0.6025], ["Tm", 0.4154, 0.5299, 0.5929], ["O", 0.9017, 0.4459, 0.9691], ["O", 0.0581, 0.7121, 0.6016], ["O", 0.4726, 0.6652, 0.8554], ["O", 0.6071, 0.4914, 0.6032], ["Tm", 0.0741, 0.2248, 0.761], ["O", 0.8408, 0.4342, 0.6954], ["Tm", 0.4746, 0.4771, 0.7196], ["Tm", 0.2208, 0.9959, 0.5355], ["O", 0.28, 0.4985, 0.7273], ["Tm", 0.0309, 0.5213, 0.5889], ["O", 0.8122, 0.2598, 0.8706], ["O", 0.3962, 0.2968, 0.6819], ["O", 0.6529, 0.2814, 0.5608], ["O", 0.9907, 0.1842, 0.8186], ["Tm", 0.5189, 0.3872, 0.8357], ["Tm", 0.1093, 0.7965, 0.9062], ["Tm", 0.9982, 0.4648, 0.7225], ["O", 0.245, 0.2555, 0.7686], ["O", 0.6445, 0.7122, 0.6289], ["O", 0.863, 0.8555, 0.4965], ["O", 0.4187, 0.0202, 0.8887], ["O", 0.1064, 0.3277, 0.6999], ["O", 0.4069, 0.5519, 0.6606], ["Tm", 0.8789, 0.0316, 0.7159], ["O", 0.9222, 0.2623, 0.597], ["Tm", 0.9722, 0.2329, 0.5337], ["Tm", 0.7767, 0.8082, 0.9486], ["O", 0.7466, 0.314, 0.7885], ["O", 0.191, 0.8559, 0.7591], ["Tm", 0.7679, 0.8281, 0.6473], ["O", 0.9709, 0.4519, 0.8686], ["Tm", 0.2345, 0.4242, 0.6653], ["O", 0.7058, 0.7711, 0.7911], ["O", 0.5956, 0.6247, 0.7166], ["O", 0.1078, 0.6361, 0.8775], ["Tm", 0.8184, 0.8563, 0.8469], ["Tm", 0.0043, 0.264, 0.8809], ["Tm", 0.2655, 0.4229, 0.7901], ["O", 0.7244, 0.1102, 0.7418], ["O", 0.7462, 0.9841, 0.9398], ["O", 0.4135, 0.3483, 0.5876], ["O", 0.5921, 0.0922, 0.511], ["O", 0.6551, 0.4922, 0.863], ["O", 0.9546, 0.7626, 0.8093], ["O", 0.104, 0.3528, 0.9366], ["O", 0.3545, 0.9122, 0.4995], ["O", 0.1862, 0.2779, 0.6215], ["O", 0.5453, 0.2378, 0.8766], ["Tm", 0.0224, 0.7001, 0.6703], ["Tm", 0.9512, 0.9995, 0.9241], ["O", 0.3422, 0.4273, 0.8571], ["O", 0.0711, 0.6872, 0.9625], ["Tm", 0.9944, 0.7724, 0.5409], ["O", 0.5008, 0.8997, 0.661], ["O", 0.5834, 0.8591, 0.5388], ["O", 0.2917, 0.9422, 0.5977], ["O", 0.3606, 0.3323, 0.5012], ["Tm", 0.8447, 0.6975, 0.7569], ["O", 0.2976, 0.1538, 0.5545], ["O", 0.6414, 0.1685, 0.9694], ["O", 0.8397, 0.687, 0.6844], ["O", 0.9029, 0.8985, 0.9873], ["O", 0.8579, 0.9612, 0.7838], ["O", 0.4976, 0.8684, 0.8079], ["O", 0.6544, 0.0509, 0.8328], ["O", 0.4052, 0.7437, 0.7385], ["O", 0.7192, 0.6191, 0.522], ["O", 0.9767, 0.8824, 0.6752], ["O", 0.1848, 0.787, 0.535], ["Tm", 0.0188, 0.2234, 0.654], ["O", 0.1138, 0.1363, 0.4976], ["O", 0.8696, 0.5426, 0.7865], ["O", 0.3168, 0.0451, 0.808], ["O", 0.3806, 0.3478, 0.9696], ["O", 0.8258, 0.109, 0.5367], ["O", 0.0742, 0.3836, 0.5377], ["Tm", 0.1563, 0.9448, 0.6972], ["Tm", 0.2411, 0.0313, 0.8729], ["Tm", 0.2955, 0.6171, 0.8695], ["Tm", 0.7266, 0.5434, 0.6616], ["Tm", 0.7458, 0.9435, 0.5434], ["O", 0.2337, 0.5081, 0.5922], ["O", 0.9891, 0.5998, 0.5255], ["O", 0.6174, 0.4035, 0.6898], ["O", 0.6808, 0.6433, 0.9695], ["Tm", 0.9878, 0.9654, 0.6136], ["O", 0.9197, 0.2139, 0.7168], ["Tm", 0.602, 0.6296, 0.9018], ["O", 0.6783, 0.9884, 0.6077], ["O", 0.4731, 0.5755, 0.5292], ["Tm", 0.7431, 0.457, 0.5564]]}, "definitions": "The barrier for holes is the channel's valence edge less the insulator's, and that for electrons is the insulator's conduction edge less the channel's. By our own rule, the glass's valence edge passes over one filled level for every 20 anions, which in oxides usually puts it 0.2 to 0.7 eV under the highest, and with nitrogen can put it further. Its conduction edge passes over up to as many empty levels that are spread over fewer than ten atoms.", "run_times": ["r²SCAN and HSE06 on the channel's crystal in our DFT code (8 atoms): 28 s on 16 vCPUs (AMD EPYC).", "melt, quench and vibrations of the glass with PET-MAD, 6 runs (100 atoms): 1,040 to 2,305 s each on 4 vCPUs (AMD EPYC, Intel Xeon).", "r²SCAN relaxation of the glass in our DFT code, 6 runs (100 atoms): 101 to 878 s each on 16 vCPUs (AMD EPYC, Intel Xeon).", "levels of the glass in our DFT code, once with HSE06 and twice with dielectric-dependent PBE0, 6 runs (100 atoms): 205 to 472 s each on 16 vCPUs (AMD EPYC, Intel Xeon).", "melt and quench of the insulator on the channel with PET-MAD, 10 runs (235 atoms): 949 to 1,345 s each on 16 vCPUs (AMD EPYC, Intel Xeon).", "r²SCAN relaxation of the stack in our DFT code, 10 runs (235 atoms): 316 to 780 s each on 16 vCPUs (AMD EPYC, Intel Xeon)."]}